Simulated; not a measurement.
{"formula": "Tl2CeU3O12", "space_group": "R-3m", "property": "Bader charges", "method": {"name": "r²SCAN, with Bader's analysis of the density", "program": "our DFT code", "known_error": "In our tests on over 100 crystals, our DFT code's and VASP's mean charges of an element differed by 0.01 e in the median, and by about 0.3 e at most, in perchlorates, where our DFT code's match a calculation with all the electrons."}, "notes": ["A Bader charge is not an oxidation state: in a salt it's usually smaller, and in an alloy it also counts how the atoms share the space.", "Our own script averages the atoms' charges, and gives any maximum of the density on a bond between two like atoms of a non-metal or metalloid to those atoms.", "The values leave out spin–orbit coupling.", "The remaining notes are on the crystal's structure and ground state.", "Where empty 5f levels set the gap, that in r²SCAN can be far narrower than a hybrid functional's, and we haven't tested it against measurement.", "With spin–orbit coupling a gap in r²SCAN is usually too narrow, so it needn't be nearer the real one than the gap without."], "values": {"mean_charges_e": {"Tl": 0.83, "Ce": 2.45, "U": 3.03, "O": -1.1}, "mean_basin_volumes_Å3": {"Tl": 38.0, "Ce": 16.2, "U": 14.4, "O": 17.1}}, "structure": {"cell": {"a": 8.041, "c": 19.401}, "sites": [["Tl", "6c", 0, 0, 0.3173], ["Ce", "3a", 0, 0, 0], ["U", "9d", 0.5, 0, 0.5], ["O", "18h", 0.1188, 0.8812, 0.1894], ["O", "18h", 0.1325, 0.8675, 0.9337]], "relaxed_in": "r²SCAN", "starting_structure": "a calculated one from the Alexandria database"}, "ground_state": {"method": "r²SCAN", "program": "our DFT code", "energy_above_hull_meV_per_atom": 72, "magnetic_order": "none"}, "notes_on_the_results": {"notes": ["The basins leave out 6% of the cell, where the density is under 0.001 electrons per bohr³."]}, "run_times": {"this_property": ["Our DFT code, r²SCAN single point with Bader charges (18 atoms, 5×5×5 k-mesh): 73 s on 4 vCPUs (Intel Xeon)."]}}